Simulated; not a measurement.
{"formula": "Mg4NiO4(OH)2", "space_group": "P-3m1", "property": "Bader charges", "method": {"name": "r²SCAN+U+rVV10 (U = 2.4 eV on Ni), with Bader's analysis of the density", "program": "our DFT code", "known_error": "In our tests on over 100 crystals, our DFT code's and VASP's mean charges of an element differed by 0.01 e in the median, and by about 0.3 e at most, in perchlorates, where our DFT code's match a calculation with all the electrons."}, "notes": ["Sites are numbered by element in the order of the structure's list, and are given only where an element's atoms differ by 0.05 e or more.", "A Bader charge is not an oxidation state: in a salt it's usually smaller, and in an alloy it also counts how the atoms share the space.", "Our own script averages the atoms' charges, and gives any maximum of the density on a bond between two like atoms of a non-metal or metalloid to those atoms.", "The remaining notes are on the crystal's structure and ground state.", "In our tests on oxides of divalent Mn or Ni, the gap in r²SCAN with a U was mostly too narrow, by up to 1.8 eV.", "r²SCAN+U+rVV10 can choose the wrong magnetic order, or give one to a crystal that really has none."], "caution": "The crystal's structure or ground state is in some doubt; see the notes after the results.", "values": {"mean_charges_e": {"Mg": 1.75, "Ni": 1.27, "O": -1.56, "H": 0.56}, "charges_of_unlike_sites_e": {"O1": -1.73, "O2": -1.45, "O3": -1.51}, "mean_basin_volumes_Å3": {"Mg": 4.4, "Ni": 8.6, "O": 13.7, "H": 2.2}}, "structure": {"cell": {"a": 3.003, "c": 14.472}, "sites": [["Mg", "2d", "1/3", "2/3", 0.1642], ["Mg", "2d", "1/3", "2/3", 0.6684], ["Ni", "1a", 0, 0, 0], ["O", "2c", 0, 0, 0.2478], ["O", "2d", "1/3", "2/3", 0.405], ["O", "2d", "1/3", "2/3", 0.9171], ["H", "2d", "1/3", "2/3", 0.4712]], "relaxed_in": "r²SCAN+U+rVV10 (U = 2.4 eV on Ni)", "starting_structure": "a calculated one, made by putting other elements into a structure from the Materials Project or the Crystallography Open Database and relaxing it with the learned potential PET-OMat"}, "ground_state": {"method": "r²SCAN+U+rVV10", "program": "our DFT code", "energy_above_hull_meV_per_atom": 24, "magnetic_order": "ferromagnetic", "kind_of_order_is_decided_in_this_method": false}, "notes_on_the_results": {"notes": ["The remaining notes are on the crystal's structure and ground state.", "The magnetic order is undecided, since the lowest states are too close to rank with confidence."]}, "run_times": {"this_property": ["Our DFT code, r²SCAN+U+rVV10 single point with Bader charges (13 atoms, 450 k-points, spin-polarised): 28 s on 16 vCPUs (Intel Xeon)."]}}